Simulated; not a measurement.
{"material": "F-43m BN(110) on Im-3m Fe(110)", "what": "A dielectric film's permittivity, and the inverse capacitance of its ideal interface, calculated in r²SCAN+rVV10", "check_against_measurements": "The interface capacitance from this method failed its check against measurements, so it is only an ideal, abrupt interface's and shouldn't be taken for a real device's. On six measured capacitors it did worse than guessing, being about 60 m²/F too low for two of amorphous Al₂O₃, for which sapphire stood in, and from 7 too low to 9 too high for the others. The permittivities were far better than guessing, but also missed the bars that were set beforehand: the static one through a few crystals with soft modes, and the electronic one narrowly.", "cell": {"method": "Both lattices are from r²SCAN+rVV10 in VASP, and the electrode is strained to fit the film. This is the pair's smallest fit, whose faces needn't be those that would grow. The learned potential PET-MAD, with D3's dispersion, relaxed 32 placings and chose the endings and how the two lie. The potential has no spin, so it held the electrode rigid, with stand-ins for any Fe or Co. r²SCAN+rVV10 in our DFT code then relaxed the stack to 0.01 eV/Å, within any symmetry that it nearly had, and with the electrode's last 3 Å held where that potential left it. In DFT the electrode started as a ferromagnet. It wasn't searched for unstable modes, and nothing tests whether the two would react.", "film": {"bulk_lattice_lengths_A": [3.611, 3.611, 3.611], "atoms": 68, "thickness_between_outer_atoms_A": 20.4, "plane_at_the_interface_before_relaxing": "2 B and 2 N"}, "electrode": {"bulk_lattice_lengths_A": [2.855, 2.855, 2.855], "atoms": 15, "thickness_between_outer_atoms_A": 7.9, "plane_at_the_interface_before_relaxing": "3 Fe", "strain_in_the_plane": "+3.3% and +3.3%"}, "shortest_distance_across": "2.04 Å, from the electrode's Fe to the film's N"}, "definitions": "The permittivity is along the film's normal. For a film of thickness t, 1/C per area is t/(ε ε₀) plus this one interface's inverse capacitance, and a capacitor's other interface adds its own. t counts from where the film would begin if all its atoms had the density of its middle, and each Å by which that plane is moved into the film adds 11.29/ε m²/F. A negative value only means that the film acts thinner than t. The added oxide thickness is the same quantity in Å of SiO₂. The electrode's imperfect screening is included. A small part of that, the Fermi level's rise within its bands, was worked out from its levels outside the program. Here t counts from 1.08 Å above the electrode's highest atom. Our DFT code's own output counts t from the input's dielectric_boundary, midway between the two sides, and lacks that small part, so it prints another value.", "with_relaxed_ions": {"method": "r²SCAN+rVV10, on 10×4 k-points with 0.15 eV of Gaussian smearing. A charged sheet over the film draws in 3×10¹² electrons per cm², and the values come from a straight line through the potential's change in the film. The ions relax in its field, at 0 K, with the film free along its normal and in shear but clamped in its plane. Constant forces cancel those that the first relaxation left.", "program": "Our DFT code (PAW, 500 eV)", "known_error": "The permittivity was a median of 4% from measurements at room temperature, on 39 crystals, but four of the five measured above 30 came out 18 to 110% too high. The inverse capacitance failed its check, and in trials on about 40 stacks a thicker film, a tighter relaxation or an electrode's finer k-mesh moved it by up to 0.8 m²/F, but for one that then fell into another structure.", "moment_of_the_cell_bohr_magnetons": 41.0, "errors_from_the_lines_bend_and_any_leak_alone": {"permittivity": 0.03, "inverse_capacitance_m2_per_F": 0.07}, "static_permittivity": 7.13, "inverse_interface_capacitance_m2_per_F": -1.5, "added_oxide_thickness_A": -0.5}, "with_frozen_ions": {"method": "r²SCAN+rVV10, on 10×4 k-points with 0.15 eV of Gaussian smearing. A charged sheet over the film draws in 3×10¹² electrons per cm², and the values come from a straight line through the potential's change in the film. The ions are frozen.", "program": "Our DFT code (PAW, 500 eV)", "known_error": "The permittivity was 5% too high on average, against 36 measured crystals. This inverse capacitance wasn't compared with measurements. A k-mesh twice as fine moved it by up to 0.3 m²/F on ten electrodes. VASP repeated it within 0.5 on five of the six stacks that had a value in both codes.", "moment_of_the_cell_bohr_magnetons": 41.0, "errors_from_the_lines_bend_and_any_leak_alone": {"permittivity": 0.02, "inverse_capacitance_m2_per_F": 0.1}, "electronic_permittivity": 4.48, "inverse_interface_capacitance_m2_per_F": -1.5, "added_oxide_thickness_A": -0.5}, "bulk_crystal": {"method": "The dielectric response of the film's bulk crystal in r²SCAN+rVV10, along the film's normal, at 0 K and in a fixed cell", "program": "our DFT code", "known_error": "Against measurements, the electronic value was 5% too high on average (41 crystals). The static one was a median of 5% off (43), but up to 60% too high where a mode is soft, and over three times too high in rutile.", "pressure_at_this_lattice_GPa": -1.2, "static_permittivity": 6.94, "electronic_permittivity": 4.47}, "structure": {"about": "As relaxed above. The first 68 atoms are the film's.", "cell_in_the_plane_A": [[2.553, 0.0], [0.0, 7.221]], "symbols": "B N B N B N B N B N B N B N B N B N B N B N B N B N B N B N B N B N B N B N B N B N B N B N B N B N B N B N B N B N B N B N B N B N B N Fe Fe Fe Fe Fe Fe Fe Fe Fe Fe Fe Fe Fe Fe Fe", "positions_A": "2.55 7.34 35.78; 1.27 3.07 35.99; 1.27 2.10 34.77; 2.55 1.23 34.75; -0.01 3.91 33.42; 1.27 3.01 33.44; 1.27 2.11 32.17; -0.01 1.21 32.16; -0.01 3.92 30.89; 1.27 3.02 30.89; 1.27 2.11 29.61; -0.01 1.21 29.61; -0.01 3.92 28.34; 1.27 3.02 28.34; 1.27 2.11 27.06; -0.01 1.21 27.06; -0.01 0.31 25.79; 1.27 3.02 25.79; 1.27 2.11 24.51; -0.01 1.21 24.51; -0.01 3.92 23.24; 1.27 3.02 23.24; 1.27 2.11 21.96; -0.01 1.21 21.96; -0.01 0.31 20.69; 1.27 3.02 20.69; 1.27 2.11 19.41; -0.01 1.21 19.41; -0.01 7.52 18.15; 1.27 3.02 18.14; 1.27 2.10 16.86; 2.55 1.23 16.87; 2.54 7.50 15.66; 1.27 3.01 15.60; 2.55 3.73 35.78; 1.27 6.68 35.99; 1.27 5.71 34.77; 2.55 4.84 34.75; -0.01 7.52 33.42; 1.27 6.62 33.44; 1.27 5.73 32.17; -0.01 4.82 32.16; -0.01 7.53 30.89; 1.27 6.63 30.89; 1.27 5.72 29.61; -0.01 4.82 29.61; -0.01 7.53 28.34; 1.27 6.63 28.34; 1.27 5.72 27.06; -0.01 4.82 27.06; -0.01 3.92 25.79; 1.27 6.63 25.79; 1.27 5.72 24.51; -0.01 4.82 24.51; -0.01 7.53 23.24; 1.27 6.63 23.24; 1.27 5.72 21.96; -0.01 4.82 21.96; -0.01 3.92 20.69; 1.27 6.63 20.69; 1.27 5.72 19.41; -0.01 4.82 19.41; -0.01 3.92 18.14; 1.27 6.62 18.14; 1.27 5.71 16.84; -0.01 4.82 16.84; 0.01 3.82 15.65; 1.27 6.66 15.62; 2.39 6.23 6.00; 0.69 5.03 7.95; 2.38 6.24 9.90; 0.67 5.05 11.83; 2.45 6.19 13.85; 1.54 3.82 6.00; 2.39 2.62 7.95; 1.54 3.82 9.90; 2.41 2.62 11.88; 1.42 3.88 13.76; 0.69 1.42 6.00; 1.54 0.21 7.95; 0.71 1.41 9.92; 1.58 0.21 11.89; 0.91 1.47 13.88"}, "run_times": ["structure search with the learned potential PET-MAD and D3 (83 atoms): 133 s on 16 vCPUs (Intel Xeon).", "r²SCAN+rVV10 relaxation of the stack in our DFT code (83 atoms): 580 s on 16 vCPUs (AMD EPYC).", "r²SCAN+rVV10 gating of the stack with frozen ions in our DFT code (83 atoms): 637 s on 16 vCPUs (AMD EPYC).", "r²SCAN+rVV10 gating of the stack with relaxed ions in our DFT code (83 atoms): 1,131 s on 32 vCPUs (AMD EPYC).", "r²SCAN+rVV10 dielectric response of the bulk crystal in our DFT code (2 atoms): 13 s on 16 vCPUs (AMD EPYC)."]}